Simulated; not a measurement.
{"formula": "CdGaCrO4", "space_group": "Imma", "property": "magnetocrystalline anisotropy and orbital moments", "method": {"name": "r²SCAN with spin–orbit coupling, in the projected form, by second variation, without the spins' canting", "program": "dft", "known_error": "On insulators with first-row d³ or high-spin d⁵ ions in our tests, it missed the measured anisotropy by up to 0.35 meV per magnetic atom. On eight of those in the DFT code, second variation missed by up to 0.13 meV, which was half of that crystal's measured value, and gave the wrong sign for one with a tiny anisotropy. r²SCAN has no unique form for spins that can tilt. On 60 random magnets with small cells, in the DFT code but with older PAW data and coarser k-meshes, the spin–orbit part in its multicollinear form, which we trust less, differed from the projected form's by a median of 21%, and had the other sign for 6."}, "notes": ["Spin–orbit coupling is added to the collinear state by second variation. In r²SCAN the spin moments within atomic spheres are Cr ±2.46 μB. This calculation leaves out the U, so its moments and gap differ from the ground state's. Without spin–orbit coupling, and on a rough k-mesh, the gap is about 1.8 eV.", "The anisotropy is for 0 K, and includes the dipolar energy. We haven't tested the orbital moments against measurements.", "The remaining notes are on the crystal's structure and ground state.", "In our tests on oxides, the gap in r²SCAN with a U missed measured ones by 0.5 eV on average, and was about as often too wide as too narrow.", "r²SCAN+U can choose the wrong magnetic order, or give one to a crystal that really has none."], "caution": "Some of these results are doubtful; see the notes after them.", "structure": {"cell": {"a": 6.067, "b": 6.119, "c": 8.627}, "sites": [["Cd", "4e", 0, 0.25, 0.6262], ["Ga", "4c", 0.25, 0.25, 0.25], ["Cr", "4a", 0, 0, 0], ["O", "8h", 0, 0.037, 0.2323], ["O", "8i", 0.2138, 0.25, 0.0193]], "relaxed_in": "r²SCAN+U (U = 1 eV on Cr)", "starting_structure": "a calculated one from the Alexandria database"}, "values": {"anisotropy_constant_MJ_per_m3": 0.021, "anisotropy_energy_meV_per_magnetic_atom": 0.011, "easy_axis": "a", "hard_axis": "c", "direction_is_clear_of_the_known_error": false, "orbital_moments_μB": {"spins along a": {"Cr": -0.025}, "spins along b": {"Cr": -0.022}}}, "ground_state": {"method": "r²SCAN+U", "program": "dft", "energy_above_hull_meV_per_atom": 0, "magnetic_order": "antiferromagnetic"}, "notes_on_the_results": {"notes": ["In the calculated order, spins are parallel out to 3.06 Å, and opposed in all of the Cr–Cr pairs at 5.27 Å and in none at 6.07 Å. The real crystal's pattern can be another.", "The easiest direction comes out as a. Spins along b cost 0.0106 meV per magnetic atom more, and along c, the hardest, 0.0373. The barrier between the first two is K = 0.0213 MJ/m³, to within about 0.0002 from the k-points and their smearing. K is less than semilocal functionals usually miss by in an insulator, so which direction is easier isn't settled.", "In meV per magnetic atom, the energy along b less that along a is made of +0.059 from spin–orbit coupling in second variation and −0.049 from the dipolar fields between the atoms (without a sample's shape). Half the change in each element's spin–orbit energy is Cd −0.002, Ga −0.001, Cr +0.062, O +0.001. That splits what two elements cause together equally between them, and would add up to the first part if second order were exact.", "Orbital moments are means over a site's atoms, projected on orthogonalised (Löwdin) atomic orbitals, in second variation, and positive where parallel to the atom's spin.", "The dipolar part is summed over the spin density of the run without spin–orbit coupling. It leaves out each atom's field on itself, taking an atom to be all the points that lie nearest to it. With touching spheres as the atoms, it would be −0.042 meV per magnetic atom, in place of −0.049.", "In its projected form, r²SCAN sees the spin density only along the direction that is being tested, so a tilt of the spins away from that direction has no exchange field. Symmetry lets the spins cant when they lie along some of these directions. The projected form leaves out the energy of that canting, which can exceed the whole anisotropy, and reverse its sign. Second variation in the multicollinear form, which includes canting but can also give an ion a false anisotropy, above all one of spin ½, would make the whole energy along b less that along a +0.0040 meV per magnetic atom, in place of +0.0106.", "The finest k-mesh has 288 points, with a smearing of 0.05 eV. The directions are compared by their free energies at that smearing. The PAW data and the cutoff, of 594 eV, are the defaults of the DFT code."]}, "run_times": {"this_property": ["r²SCAN single point (28 atoms, 36 k-points, spin-polarised): 12 s on 8 vCPUs (Intel Xeon).", "NumPy and SciPy, dipolar sum over the spin density: 9 s on 8 vCPUs (Intel Xeon).", "r²SCAN single point with force-theorem magnetic anisotropy, continued from the converged state, 2 runs (28 atoms, 36 k-points, 288-point k-mesh for the non-self-consistent bands, spin-polarised): 2.2 to 3.2 min each on 8 vCPUs (Intel Xeon).", "Together these used 46 vCPU-minutes."]}}